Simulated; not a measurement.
{"formula": "CaMnFeGe2", "space_group": "I-4m2", "property": "magnetic ground state among collinear orders", "method": {"name": "r²SCAN", "program": "dft", "known_error": "On metals of V to Ni other than oxides and halides in our tests, it told rightly whether a magnet has a net moment or is an antiferromagnet in 82 of 96, made strong magnets' net moments 14% too large on average, and gave moments to 13 of 22 that have no magnetic order. Its competing phases and elements may have used any of our builds. Put on one zero, their energies agreed within 0.13 meV per atom in nine of ten, but about one magnetic run in fifty ended in another state."}, "notes": ["The moments are spins alone, and a site's is that within a sphere whose radius is about 0.4 of its atom's shortest bond.", "r²SCAN puts the magnetic metals Cr, Fe and Co too low in energy beside many of their compounds, so one that has been made can seem unstable, most of all where that element is among its competing phases.", "Plain r²SCAN's moments in the antiferromagnetic metals that we tested were about right where the measured ones are large, but 1 to 2 μB too high where those are about 2 μB or less. Plain r²SCAN also gives moments, small or large, to many metals that have no magnetic order."], "caution": "Some of these results are doubtful; see the notes after them.", "structure": {"cell": {"a": 4.061, "c": 10.906}, "sites": [["Ca", "2a", 0, 0, 0], ["Mn", "2c", 0, 0.5, 0.25], ["Fe", "2d", 0, 0.5, 0.75], ["Ge", "4e", 0, 0, 0.3799]], "relaxed_in": "r²SCAN", "starting_structure": "a calculated one from the Materials Project"}, "values": {"magnetic_order": "antiferromagnetic", "kind_of_order_is_decided_in_this_method": true, "net_moment_μB_per_formula_unit": 0.0, "site_moments_μB": {"Mn": [3.49, -3.49], "Fe": [2.84, -2.84], "Ge": [0.06, -0.06]}, "list_of_orders": [{"order": "the ground state's order (spins opposed in all of the Fe–Mn pairs at 2.87 Å, none of the Mn–Mn pairs at 4.06 Å and none of the Fe–Mn pairs at 5.45 Å)", "energy_meV_per_magnetic_atom": -71}, {"order": "Fe opposed to Mn (spins opposed in all of the Fe–Mn pairs at 2.87 Å, none of the Mn–Mn pairs at 4.06 Å and all of the Fe–Mn pairs at 5.45 Å)", "energy_meV_per_magnetic_atom": -45}, {"order": "spins opposed in half of the Fe–Mn pairs at 2.87 Å, half of the Mn–Mn pairs at 4.06 Å and half of the Fe–Mn pairs at 5.45 Å", "energy_meV_per_magnetic_atom": -22}, {"order": "parallel spins", "energy_meV_per_magnetic_atom": 0}]}, "ground_state": {"method": "r²SCAN", "program": "dft", "energy_above_hull_meV_per_atom": 54}, "notes_on_the_results": {"notes": ["By their coarse meshes of k-points, the list's energies can be several meV off.", "Spins are opposed in all of the Fe–Mn pairs at 2.87 Å and in none of the Fe–Fe pairs at 4.06 Å. The spins form alternating (100) layers, 2.0 Å apart.", "This is the lowest state found from nine collinear starts. The list's distances and energies, per Mn or Fe atom, are from rougher runs with fewer k-points, on the structure relaxed from parallel spins. With the full k-points, and relaxed only where that promised a gain, this state lies 73 meV per Mn or Fe atom below parallel spins. Relaxing this order promised next to no gain, so its structure is the one to which the parallel start relaxed. The list leaves out further states, from −1.8 up."]}}